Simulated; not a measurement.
{"series": "Wet etching by water, with 3 further water molecules: M(OH)₂(H₂O)–AsH₂", "what_changes": "the element M", "about": "These values are gathered from the members' own records, and the series may have further members that aren't given here. A pair of members is compared in the methods that have both. The methods disagree on it if two put it in opposite orders, each by more than any stated margin, and it's otherwise too close to tell if one is within that margin. Signs are counted likewise. A percentage is null where the mean size is within the margin. Agreement between methods doesn't show that they're right.", "quantities": [{"quantity": "the free-energy barrier at 25 °C, in kJ/mol, as the largest rise from the separate reactants, their complex or an intermediate", "methods_and_checks": ["Each cluster is a free molecule, whose name gives the bond that breaks after a dash, or as atoms 1 and 2 of its SMILES, and one step's rate isn't a film's etch rate. The functionals' values are def2-TZVPD single points by PySCF 2.15.1, in SMD water unless another continuum is named, on B3LYP-D4's structures, which a learned potential proposed, and with B3LYP-D4's vibrations. Any CCSD(T) is Psi4 1.11's DLPNO, with MP2's correction to the basis limit and ωB97M-V's solvation. The separate reactants are the cluster alone, and the etchant with its waters, each at 1 mol/L but for water, which is pure. Every method's barrier is along the path whose top is the lowest found by ωB97M-V, though it may start from a minimum beside that path, and every method's highest free energy is on that same path, which needn't be the lowest by the other methods. These calculations missed their check against measurements. ωB97M-V's barriers are 13 kJ/mol (17%) off on average for molecules in water, and order 49 of 53 clearly different pairs rightly, but its differences are about as far off as the measured ones are large. Against films' etch rates it's 27 kJ/mol (30%) off for Si, Ge and their compounds, and 44 (54%) too low for metals' oxides. It orders only 24 of 35 clear pairs of films rightly, and wrongly makes nitride faster than silica in dilute HF, and Ge slower than Si in H₂O₂.", "A metal starts with at most four neighbours here, fewer than it has in many solids, and so may react far more easily than its film. Its levels include its uptake of water, which is taken to be fast, so they aren't like for like with a nonmetal's. It can take up only the case's own few waters, which it shares with any second metal, so it may still have too few."], "members": [{"member": "Al(OH)₂(H₂O)–AsH₂", "note": "Hydrolysis.", "ωB97M-V": 36.7, "PBE0-D3(BJ)": 42.0, "r²SCAN-D4": 35.2, "LC-ωPBE-D3(BJ)": 44.8, "ωB97M-V in C-PCM": 41.7}, {"member": "Ga(OH)₂(H₂O)–AsH₂", "note": "Hydrolysis.", "ωB97M-V": 77.1, "PBE0-D3(BJ)": 65.4, "r²SCAN-D4": 63.6, "LC-ωPBE-D3(BJ)": 61.4, "CCSD(T)": 86.8, "ωB97M-V in C-PCM": 90.3}, {"member": "In(OH)₂(H₂O)–AsH₂", "note": "Hydrolysis.", "ωB97M-V": 105.3, "PBE0-D3(BJ)": 89.4, "r²SCAN-D4": 93.2, "LC-ωPBE-D3(BJ)": 85.7, "CCSD(T)": 108.1, "ωB97M-V in C-PCM": 126.1}], "agreement": {"margin": 4.0, "all methods": {"on_each_member's_sign": {"agree": 3, "disagree": 0}, "on_each_pair's_order": {"agree": 3, "disagree": 0}}, "PBE0-D3(BJ) against ωB97M-V": {"on_each_member's_sign": {"agree": 3, "disagree": 0}, "on_each_pair's_order": {"agree": 3, "disagree": 0}, "mean_difference": -7.43, "mean_absolute_difference_as_percent_of_the_mean_size": 15.0, "mean_absolute_difference_in_changes_between_members_as_percent_of_their_mean_size": 30.9}, "r²SCAN-D4 against ωB97M-V": {"on_each_member's_sign": {"agree": 3, "disagree": 0}, "on_each_pair's_order": {"agree": 3, "disagree": 0}, "mean_difference": -9.03, "mean_absolute_difference_as_percent_of_the_mean_size": 12.4, "mean_absolute_difference_in_changes_between_members_as_percent_of_their_mean_size": 17.5}, "LC-ωPBE-D3(BJ) against ωB97M-V": {"on_each_member's_sign": {"agree": 3, "disagree": 0}, "on_each_pair's_order": {"agree": 3, "disagree": 0}, "mean_difference": -9.07, "mean_absolute_difference_as_percent_of_the_mean_size": 19.8, "mean_absolute_difference_in_changes_between_members_as_percent_of_their_mean_size": 40.4}, "ωB97M-V in C-PCM against ωB97M-V": {"on_each_member's_sign": {"agree": 3, "disagree": 0}, "on_each_pair's_order": {"agree": 3, "disagree": 0}, "mean_difference": 13.0, "mean_absolute_difference_as_percent_of_the_mean_size": 17.8, "mean_absolute_difference_in_changes_between_members_as_percent_of_their_mean_size": 23.0}, "CCSD(T) against ωB97M-V": {"on_each_member's_sign": {"agree": 2, "disagree": 0}, "on_each_pair's_order": {"agree": 1, "disagree": 0}, "mean_difference": 6.25, "mean_absolute_difference_as_percent_of_the_mean_size": 6.9, "mean_absolute_difference_in_changes_between_members_as_percent_of_their_mean_size": 24.5}}}, {"quantity": "the path's highest free energy above the separate reactants at 25 °C, in kJ/mol", "methods_and_checks": ["Each cluster is a free molecule, whose name gives the bond that breaks after a dash, or as atoms 1 and 2 of its SMILES, and one step's rate isn't a film's etch rate. The functionals' values are def2-TZVPD single points by PySCF 2.15.1, in SMD water unless another continuum is named, on B3LYP-D4's structures, which a learned potential proposed, and with B3LYP-D4's vibrations. Any CCSD(T) is Psi4 1.11's DLPNO, with MP2's correction to the basis limit and ωB97M-V's solvation. The separate reactants are the cluster alone, and the etchant with its waters, each at 1 mol/L but for water, which is pure. Every method's barrier is along the path whose top is the lowest found by ωB97M-V, though it may start from a minimum beside that path, and every method's highest free energy is on that same path, which needn't be the lowest by the other methods. These calculations missed their check against measurements. ωB97M-V's barriers are 13 kJ/mol (17%) off on average for molecules in water, and order 49 of 53 clearly different pairs rightly, but its differences are about as far off as the measured ones are large. Against films' etch rates it's 27 kJ/mol (30%) off for Si, Ge and their compounds, and 44 (54%) too low for metals' oxides. It orders only 24 of 35 clear pairs of films rightly, and wrongly makes nitride faster than silica in dilute HF, and Ge slower than Si in H₂O₂.", "A metal starts with at most four neighbours here, fewer than it has in many solids, and so may react far more easily than its film. Its levels include its uptake of water, which is taken to be fast, so they aren't like for like with a nonmetal's. It can take up only the case's own few waters, which it shares with any second metal, so it may still have too few."], "members": [{"member": "Al(OH)₂(H₂O)–AsH₂", "ωB97M-V": 25.1, "PBE0-D3(BJ)": 20.3, "r²SCAN-D4": 12.5, "LC-ωPBE-D3(BJ)": 30.5, "ωB97M-V in C-PCM": 18.4}, {"member": "Ga(OH)₂(H₂O)–AsH₂", "ωB97M-V": 76.9, "PBE0-D3(BJ)": 57.2, "r²SCAN-D4": 51.8, "LC-ωPBE-D3(BJ)": 61.0, "CCSD(T)": 86.8, "ωB97M-V in C-PCM": 79.2}, {"member": "In(OH)₂(H₂O)–AsH₂", "ωB97M-V": 97.8, "PBE0-D3(BJ)": 79.6, "r²SCAN-D4": 75.3, "LC-ωPBE-D3(BJ)": 79.5, "CCSD(T)": 107.7, "ωB97M-V in C-PCM": 102.6}], "agreement": {"margin": 4.0, "all methods": {"on_each_member's_sign": {"agree": 3, "disagree": 0}, "on_each_pair's_order": {"agree": 3, "disagree": 0}}, "PBE0-D3(BJ) against ωB97M-V": {"on_each_member's_sign": {"agree": 3, "disagree": 0}, "on_each_pair's_order": {"agree": 3, "disagree": 0}, "mean_difference": -14.2, "mean_absolute_difference_as_percent_of_the_mean_size": 21.4, "mean_absolute_difference_in_changes_between_members_as_percent_of_their_mean_size": 20.5}, "r²SCAN-D4 against ωB97M-V": {"on_each_member's_sign": {"agree": 3, "disagree": 0}, "on_each_pair's_order": {"agree": 3, "disagree": 0}, "mean_difference": -20.1, "mean_absolute_difference_as_percent_of_the_mean_size": 30.1, "mean_absolute_difference_in_changes_between_members_as_percent_of_their_mean_size": 17.2}, "LC-ωPBE-D3(BJ) against ωB97M-V": {"on_each_member's_sign": {"agree": 3, "disagree": 0}, "on_each_pair's_order": {"agree": 3, "disagree": 0}, "mean_difference": -9.6, "mean_absolute_difference_as_percent_of_the_mean_size": 19.8, "mean_absolute_difference_in_changes_between_members_as_percent_of_their_mean_size": 32.6}, "ωB97M-V in C-PCM against ωB97M-V": {"on_each_member's_sign": {"agree": 3, "disagree": 0}, "on_each_pair's_order": {"agree": 3, "disagree": 0}, "mean_difference": 0.133, "mean_absolute_difference_as_percent_of_the_mean_size": 6.9, "mean_absolute_difference_in_changes_between_members_as_percent_of_their_mean_size": 15.8}, "CCSD(T) against ωB97M-V": {"on_each_member's_sign": {"agree": 2, "disagree": 0}, "on_each_pair's_order": {"agree": 1, "disagree": 0}, "mean_difference": 9.9, "mean_absolute_difference_as_percent_of_the_mean_size": 11.3, "mean_absolute_difference_in_changes_between_members_as_percent_of_their_mean_size": 0.0}}}, {"quantity": "the free energy of the whole reaction with the neutral reagent, between separate molecules with no explicit water at 25 °C, in kJ/mol", "methods_and_checks": ["Each cluster is a free molecule, whose name gives the bond that breaks after a dash, or as atoms 1 and 2 of its SMILES, and one step's rate isn't a film's etch rate. The functionals' values are def2-TZVPD single points by PySCF 2.15.1, in SMD water unless another continuum is named, on B3LYP-D4's structures, which a learned potential proposed, and with B3LYP-D4's vibrations. Any CCSD(T) is Psi4 1.11's DLPNO, with MP2's correction to the basis limit and ωB97M-V's solvation. The separate reactants are the cluster alone, and the etchant with its waters, each at 1 mol/L but for water, which is pure.", "Against eight measured equilibria, ωB97M-V's net reactions are 28 kJ/mol (109%) too favourable for the four in which HF replaces a borate's OH, and 6 (47%) off on average for the rest."], "members": [{"member": "Al(OH)₂(H₂O)–AsH₂", "ωB97M-V": -86.1, "PBE0-D3(BJ)": -73.0, "r²SCAN-D4": -85.3, "LC-ωPBE-D3(BJ)": -78.1, "CCSD(T)": -84.4, "ωB97M-V in C-PCM": -84.5}, {"member": "Ga(OH)₂(H₂O)–AsH₂", "ωB97M-V": -3.9, "PBE0-D3(BJ)": 5.7, "r²SCAN-D4": -3.4, "LC-ωPBE-D3(BJ)": -3.9, "CCSD(T)": -2.5, "ωB97M-V in C-PCM": -4.3}, {"member": "In(OH)₂(H₂O)–AsH₂", "ωB97M-V": 39.3, "PBE0-D3(BJ)": 50.1, "r²SCAN-D4": 41.3, "LC-ωPBE-D3(BJ)": 35.0, "CCSD(T)": 39.5, "ωB97M-V in C-PCM": 41.1}], "agreement": {"margin": 4.0, "all methods": {"on_each_member's_sign": {"agree": 2, "disagree": 1}, "on_each_pair's_order": {"agree": 3, "disagree": 0}}, "PBE0-D3(BJ) against ωB97M-V": {"on_each_member's_sign": {"agree": 2, "disagree": 0, "too_close_to_tell": 1}, "on_each_pair's_order": {"agree": 3, "disagree": 0}, "mean_difference": 11.2, "mean_absolute_difference_as_percent_of_the_mean_size": 25.9, "mean_absolute_difference_in_changes_between_members_as_percent_of_their_mean_size": 2.8}, "r²SCAN-D4 against ωB97M-V": {"on_each_member's_sign": {"agree": 2, "disagree": 0, "too_close_to_tell": 1}, "on_each_pair's_order": {"agree": 3, "disagree": 0}, "mean_difference": 1.1, "mean_absolute_difference_as_percent_of_the_mean_size": 2.6, "mean_absolute_difference_in_changes_between_members_as_percent_of_their_mean_size": 1.2}, "LC-ωPBE-D3(BJ) against ωB97M-V": {"on_each_member's_sign": {"agree": 2, "disagree": 0, "too_close_to_tell": 1}, "on_each_pair's_order": {"agree": 3, "disagree": 0}, "mean_difference": 1.23, "mean_absolute_difference_as_percent_of_the_mean_size": 9.5, "mean_absolute_difference_in_changes_between_members_as_percent_of_their_mean_size": 9.8}, "CCSD(T) against ωB97M-V": {"on_each_member's_sign": {"agree": 2, "disagree": 0, "too_close_to_tell": 1}, "on_each_pair's_order": {"agree": 3, "disagree": 0}, "mean_difference": 1.1, "mean_absolute_difference_as_percent_of_the_mean_size": 2.6, "mean_absolute_difference_in_changes_between_members_as_percent_of_their_mean_size": 1.2}, "ωB97M-V in C-PCM against ωB97M-V": {"on_each_member's_sign": {"agree": 2, "disagree": 0, "too_close_to_tell": 1}, "on_each_pair's_order": {"agree": 3, "disagree": 0}, "mean_difference": 1.0, "mean_absolute_difference_as_percent_of_the_mean_size": 2.9, "mean_absolute_difference_in_changes_between_members_as_percent_of_their_mean_size": 1.8}}}]}